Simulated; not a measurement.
{"formula": "Ba4Mg3Au", "space_group": "P4/mmm", "property": "orbital make-up of the electronic states", "method": {"name": "r²SCAN, with Löwdin's projections of the states", "program": "our DFT code", "known_error": "In our tests on 61 crystals, our DFT code and VASP agreed within 0.05 eV on a centre and 1 point on a share nine times in ten, but another choice of orbitals often changes a share by 10 to 60% of itself, and typically moves a centre by 0.1 eV, or by 0.3 for an early metal's d and 0.7 for a metal's p."}, "notes": ["Our DFT code projects the states on free atoms' orbitals, made orthogonal by Löwdin's method, and our own script averages over energy, so counts and shares are approximate.", "A shell's centre is the mean energy of the middle 80% of its filled states, over all its element's atoms, and its marks are the means around their 10% and 90% points. Its count includes its share of the bonds, so a formally empty shell has one too.", "Energies are from the Fermi level, and states are counted down to −12 eV, or −17 for Ba 5p. A shell may have gaps between its marks, so its centre is a mean and needn't be a level. Weight in a distant band can pull a mark far out, and the centre too.", "Densities of states are of both spins, and are converged to about 5%, except beside narrow peaks and in dips. Those at the Fermi level are averaged over about 0.1 eV, so beside a steep edge they take in its tail.", "The rest of the states lies in shells that aren't named, such as most elements' outer s, or in no orbital, as between the atoms. Most metals' empty p shells aren't projected on, so their neighbours' counts and shares take in part of that weight.", "The empty d shell of Ba is projected on for the shares, and not for the counts.", "The d shell of Ba is wide enough to take in part of the neighbours' states, so its weight at the Fermi level can be too high.", "These states are calculated without spin–orbit coupling, which would split Au 5d and Ba 5p."], "values": {"filled_shells": {"Ba 5p": {"electrons_per_atom": 6.0, "centre_eV": -14.22, "lower_mark_eV": -14.5, "upper_mark_eV": -14.0}, "Au 5d": {"electrons_per_atom": 9.9, "centre_eV": -4.34, "lower_mark_eV": -4.5, "upper_mark_eV": -4.1}}, "states_at_the_fermi_level_per_eV_per_atom": 0.95, "mean_states_per_eV_per_atom_in_ranges_from_the_fermi_level": {"−1.5 to 0 eV": 0.59, "−0.3 to 0 eV": 1.05, "0 to 0.3 eV": 0.81, "0 to 1.5 eV": 0.8}, "shares_at_the_fermi_level_percent": {"Ba 5d": 64, "Au 5d": 1, "the rest": 35}, "states_at_the_fermi_level_per_eV_per_atom_of_its_element": {"Ba 5d": 1.22, "Au 5d": 0.062}}, "structure": {"cell": {"a": 4.196, "c": 17.671}, "sites": [["Ba", "2g", 0, 0, 0.1296], ["Ba", "2g", 0, 0, 0.3938], ["Mg", "1c", 0.5, 0.5, 0], ["Mg", "2h", 0.5, 0.5, 0.2587], ["Au", "1d", 0.5, 0.5, 0.5]], "relaxed_in": "r²SCAN", "starting_structure": "a calculated one from the Alexandria database"}, "ground_state": {"method": "r²SCAN", "program": "our DFT code", "energy_above_hull_meV_per_atom": 55, "magnetic_order": "none"}, "notes_on_the_results": {"notes": ["Within 1.5 eV of the Fermi level the density of states, per eV and atom and averaged over about 0.1 eV, is highest (1.08) at −0.10 eV. Within 1.5 eV of the Fermi level it is lowest (0.11) at the lower end of that range."]}, "run_times": {"this_property": ["Our DFT code, r²SCAN single point with density of states, 2 runs (8 atoms, 243 k-points, 1,024-point k-mesh for the density of states): 19 to 20 s each on 16 vCPUs (AMD EPYC).", "Of these, the runs added for the analysis of the shells (methods run: r²SCAN) used 5.1 vCPU-minutes.", "Of these, the runs added for the analysis of the Fermi level (methods run: r²SCAN) used 5.3 vCPU-minutes.", "A calculation may also rest on runs that weren't added for it."]}}